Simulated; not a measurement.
{"formula": "PdTi4S8", "space_group": "R-3m", "property": "orbital make-up of the electronic states", "method": {"name": "r²SCAN, with Löwdin's projections of the states", "program": "our DFT code", "known_error": "In our tests on 61 crystals, our DFT code and VASP agreed within 0.05 eV on a centre and 1 point on a share nine times in ten, but another choice of orbitals often changes a share by 10 to 60% of itself, and typically moves a centre by 0.1 eV, or by 0.3 for an early metal's d and 0.7 for a metal's p."}, "notes": ["Our DFT code projects the states on free atoms' orbitals, made orthogonal by Löwdin's method, and our own script averages over energy, so counts and shares are approximate.", "A shell's centre is the mean energy of the middle 80% of its filled states, over all its element's atoms, and its marks are the means around their 10% and 90% points. Its count includes its share of the bonds, so a formally empty shell has one too.", "Energies are from the Fermi level, and states are counted down to −12 eV, or −17 for Ti 3d and S 3p. A shell may have gaps between its marks, so its centre is a mean and needn't be a level. Weight in a distant band can pull a mark far out, and the centre too.", "Densities of states are of both spins, and are converged to about 5%, except beside narrow peaks and in dips. Those at the Fermi level are averaged over about 0.1 eV, so beside a steep edge they take in its tail.", "The rest of the states lies in shells that aren't named, such as most elements' outer s, or in no orbital, as between the atoms. Most metals' empty p shells aren't projected on, so their neighbours' counts and shares take in part of that weight."], "structure": {"cell": {"a": 6.872, "c": 18.423}, "sites": [["Pd", "3a", 0, 0, 0], ["Ti", "3b", 0, 0, 0.5], ["Ti", "9d", 0.5, 0, 0.5], ["S", "6c", 0, 0, 0.243], ["S", "18h", 0.1655, 0.8345, 0.0899]], "relaxed_in": "r²SCAN", "starting_structure": "a calculated one from the Alexandria database"}, "values": {"filled_shells": {"Pd 4d": {"electrons_per_atom": 9.1, "centre_eV": -2.21, "lower_mark_eV": -4.8, "upper_mark_eV": -0.5}, "Ti 3d": {"electrons_per_atom": 2.6, "centre_eV": -3.58, "lower_mark_eV": null, "upper_mark_eV": -0.8}, "S 3p": {"electrons_per_atom": 4.6, "centre_eV": -3.7, "lower_mark_eV": -5.4, "upper_mark_eV": -1.7}}, "states_at_the_fermi_level_per_eV_per_atom": 0.39, "mean_states_per_eV_per_atom_in_ranges_from_the_fermi_level": {"−1.5 to 0 eV": 0.42, "−0.3 to 0 eV": 0.33, "0 to 0.3 eV": 0.6, "0 to 1.5 eV": 0.97}, "shares_at_the_fermi_level_percent": {"Ti 3d": 60, "S 3p": 19, "Pd 4d": 15, "the rest": 6}, "states_at_the_fermi_level_per_eV_per_atom_of_its_element": {"Pd 4d": 0.78, "Ti 3d": 0.76, "S 3p": 0.12}}, "ground_state": {"method": "r²SCAN", "program": "our DFT code", "energy_above_hull_meV_per_atom": 79, "magnetic_order": "none"}, "notes_on_the_results": {"notes": ["Part of Ti 3d lies far down, among the s bands, which pull its lower mark down to −8.4 eV, so that isn't given as a value.", "Within 1.5 eV of the Fermi level the density of states, per eV and atom and averaged over about 0.1 eV, is highest (1.96) at +1.30 eV. Within 1.5 eV of the Fermi level it is lowest (0.058) at −0.90 eV.", "The remaining notes are on the crystal's structure and ground state.", "The crystal lies 79 meV per atom above another structure of this formula, one built by analogy with a form of NiTi₄S₈, in space group C2/m."]}, "run_times": {"this_property": ["Our DFT code, r²SCAN single point with density of states (13 atoms, 7×7×7 k-mesh, 12×12×12 k-mesh for the density of states): 31 s on 16 vCPUs (Intel Xeon)."]}}